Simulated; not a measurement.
{"formula": "CdSiAs2", "space_group": "I-42d", "property": "point defect", "of": {"defect": "interstitial H"}, "method": {"name": "DD-RSH-CAM supercell at one k-point, with the atoms held where r²SCAN left them after a search in PBEsol, and corrected for its size", "program": "VASP 6.6.1, with our DFT code for the band gap and the permittivities, and pydefect 0.10.1 for the correction", "known_error": "Hydrogen's levels were 0.13 eV from measured ones on average in eight semiconductors."}, "notes": ["Charges from +1 to −1 were calculated, in a supercell of 48 atoms whose images lie 10.8 Å apart. There, at one mean-value k-point, away from Γ, VASP relaxed ten defect structures with PBEsol, and then, with r²SCAN, the best at each charge that the defect held. A relaxation stops, often at its first step in the second functional, once it is predicted to gain under 4 meV more in the first or 8 meV in the second, and that gain is counted. One that runs out of steps may have up to 50 meV left. The size correction (after Kumagai and Oba) uses a static permittivity of 13.5 to 14.1 by axis.", "Only its likeliest places were calculated, so a lower one may have been missed. Only the nearest neighbours are listed, so longer bonds may be left out."], "structure": {"cell": {"a": 5.918, "c": 10.937}, "sites": [["Cd", "4a", 0, 0, 0], ["Si", "4b", 0, 0, 0.5], ["As", "8d", 0.2905, 0.25, 0.125]], "relaxed_in": "r²SCAN", "starting_structure": "a calculated one from the Materials Project"}, "values": {"host_band_gap_eV": 1.51, "stable_charges": [1, -1], "transition_levels": [{"charges": "+1/-1", "above_valence_band_eV": 0.97, "below_conduction_band_eV": 0.54}]}, "ground_state": {"method": "r²SCAN", "program": "our DFT code", "energy_above_hull_meV_per_atom": 0, "magnetic_order": "none"}, "notes_on_the_results": {"notes": ["VASP then ran DD-RSH-CAM on three of the defect's structures and on the perfect cell, with the atoms held. Those are the states that were stable in r²SCAN or might become so, and the hybrid hasn't tested any other charge. The valence-band top is the perfect cell's highest level, moved by r²SCAN's step from its k-point to the true top, and the gap of 1.5 eV is DD-RSH-CAM's by our DFT code. DD-RSH-CAM's share of exact exchange falls from 100% at short range to 9% at long range, which is the inverse of the crystal's electronic permittivity, and is half way between at 0.4 Å.", "As the Fermi level rises through the gap, the defect's charge goes from +1 to −1. (+1/−1) lies 0.97 eV above the valence-band top and 0.54 eV below the conduction-band bottom. It takes more than one electron at once (negative U), and there the charge 0 lies 0.53 eV higher by a hydrogen-like estimate.", "Counting from the valence-band top, the study from r²SCAN's energies, in HSE06's gap of 1.4 eV, has (+1/−1) at 0.84 eV. That puts (+1/−1) 0.59 eV below HSE06's conduction-band bottom.", "At a charge of +1, it has 1 As at 1.53 Å. At a charge of −1, it has 1 Si at 1.51 Å.", "The remaining notes are on the crystal's structure and ground state.", "At its size, the gap in r²SCAN is typically 20 to 40% too narrow, by our tests, and can be under half the real one."]}, "run_times": {"this_property": ["Our DFT code, r²SCAN DFPT permittivity and Born charges with their ground state (8 atoms, 147 k-points, 147-point k-mesh for the density and further k-points of its own for the field's response): 89 s on 4 vCPUs (Intel Xeon 6975P-C).", "Our DFT code, RPA@r²SCAN dielectric matrix at one q-point with its ground state (8 atoms, 4 k-points, 799 empty bands, 150 eV screening cutoff): 10 s on 16 vCPUs (AMD EPYC).", "Our DFT code, DD-RSH-CAM single point (8 atoms, 75 k-points): 22 s on 16 vCPUs (AMD EPYC).", "Our DFT code, DD-RSH-CAM's screened stand-in single point with band energies (8 atoms, 75 k-points, bands at 4 k-points): 47 s on 16 vCPUs (AMD EPYC).", "Our DFT code, r²SCAN single point (8 atoms, 75 k-points): 4 s on 4 vCPUs (AMD EPYC).", "Our DFT code, HSE06 single point with band energies (8 atoms, 75 k-points, bands at 4 k-points): 55 s on 16 vCPUs (Intel Xeon).", "Our DFT code, r²SCAN single point with band energies (8 atoms, 5×5×5 k-mesh, bands at 4 k-points): 9 s on 4 vCPUs (AMD EPYC).", "Our DFT code, r²SCAN DFPT Γ-point phonons, permittivity and Born charges with their ground state (8 atoms, 147 k-points, 147-point k-mesh for the density and further k-points of its own for the field's response): 3.1 min on 4 vCPUs (Intel Xeon 6975P-C).", "pydefect, finite-size charge corrections, 12 runs: 2 to 3 s each on 4 vCPUs, summing to 26 s.", "Its runs, timed or not, include those on the perfect crystal, and the semilocal search for the defect's structures."]}}